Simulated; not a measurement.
{"formula": "Sr2AgAuBi2", "space_group": "P3m1", "property": "Bader charges", "method": {"name": "r²SCAN+rVV10, with Bader's analysis of the density", "program": "our DFT code", "known_error": "In our tests on over 100 crystals, our DFT code's and VASP's mean charges of an element differed by 0.01 e in the median, and by about 0.3 e at most, in perchlorates, where our DFT code's match a calculation with all the electrons."}, "notes": ["Sites are numbered by element in the order of the structure's list, and are given only where an element's atoms differ by 0.05 e or more.", "A Bader charge is not an oxidation state: in a salt it's usually smaller, and in an alloy it also counts how the atoms share the space.", "Our own script averages the atoms' charges, and gives any maximum of the density on a bond between two like atoms of a non-metal or metalloid to those atoms.", "Electrons between the atoms, as in an electride, count as an atom's unless the density has a maximum there.", "The values leave out spin–orbit coupling."], "values": {"mean_charges_e": {"Sr": 1.43, "Ag": -0.42, "Au": -0.89, "Bi": -0.78}, "charges_of_unlike_sites_e": {"Bi1": -0.58, "Bi2": -0.97}, "mean_basin_volumes_Å3": {"Sr": 20.4, "Ag": 26.9, "Au": 31.2, "Bi": 38.3}}, "structure": {"cell": {"a": 4.851, "c": 8.612}, "sites": [["Sr", "1a", 0, 0, 0], ["Sr", "1a", 0, 0, 0.4979], ["Ag", "1b", "1/3", "2/3", 0.7288], ["Au", "1c", "2/3", "1/3", 0.2293], ["Bi", "1b", "1/3", "2/3", 0.2612], ["Bi", "1c", "2/3", "1/3", 0.7586]], "relaxed_in": "r²SCAN+rVV10", "starting_structure": "a calculated one from the Open Quantum Materials Database"}, "ground_state": {"method": "r²SCAN+rVV10", "program": "our DFT code", "energy_above_hull_meV_per_atom": 0, "magnetic_order": "none"}, "run_times": {"this_property": ["Our DFT code, r²SCAN+rVV10 single point with Bader charges (6 atoms, 576 k-points): 27 s on 4 vCPUs (AMD EPYC)."]}}